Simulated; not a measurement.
{"formula": "NbOBr2", "space_group": "C2", "property": "large polarons", "method": {"name": "r²SCAN+rVV10, by Fröhlich's model and Feynman's solution of it, from the band masses, the Born charges and the vibrations at Γ, with the response to a field in r²SCAN", "program": "dft", "known_error": "In our tests on six simple semiconductors and halides, the electrons' coupling lay within 20% of the value that follows from measurements in five (listed by Devreese, arXiv:cond-mat/0004497) and was half of it in CuCl (whose measured phonon we took from memory), and holes, edges of d or f bands and compounds of Pb, Bi or Po weren't tested."}, "notes": ["Spin–orbit coupling is left out. Where an edge is made of the levels of Br, other than s levels, it can change that carrier's mass severalfold, and the other values change with the mass.", "Masses are in electron masses, at the polar phonons' energy from each band edge, and α is the Fröhlich coupling. The model leaves out short-range forces, which can trap a carrier whatever its α.", "Here k is in the reciprocal vectors of the cell that is given."], "caution": "Some of these results are doubtful; see the notes after them.", "structure": {"cell": {"a": 13.946, "b": 3.874, "c": 7.015, "beta": 105.41}, "sites": [["Nb", "4c", 0.0004, 0, 0.2858], ["O", "4c", 0.001, 0.5308, 0.2789], ["Br", "4c", 0.1323, 0.0418, 0.0688], ["Br", "4c", 0.1557, 0.0362, 0.584]], "relaxed_in": "r²SCAN+rVV10", "starting_structure": "a calculated one from the Materials Project"}, "values": {"electron_frohlich_coupling": 1.94, "electron_polaron_binding_meV": 90, "electron_polaron_mass_m_e": 1.7, "hole_frohlich_coupling": 5.31, "hole_polaron_binding_meV": null, "hole_polaron_mass_m_e": null, "mean_longitudinal_polar_phonon_meV": 49}, "ground_state": {"method": "r²SCAN+rVV10", "program": "dft", "energy_above_hull_meV_per_atom": 0, "magnetic_order": "none"}, "notes_on_the_results": {"notes": ["ε∞ is 5.43 and ε₀ is 13.1, and 1/ε∞ − 1/ε₀, as a mean over directions, is 0.101. The longitudinal polar modes that screen most lie between 20 and 98 meV. One mean stands for them only roughly.", "Electrons, at the zone-boundary point k = (1, 0, −0.5): the conductivity mass is 0.98, and α uses ⟨√m⟩² = 1.3. Summed over the polar modes, α is 1.94, and with a mean phonon of 45 meV the length √(ħ/2mω) is 8.1 Å. The polaron is bound by 90.3 meV, and its mass is 1.7. With the band's anisotropy, the coupling is taken to add to the polaron's mass as α = 2.75 would in a round band. By direction and band, the masses run from about 0.45 to 7.0 or more, so one mass stands for them only roughly.", "Holes, at a point near k = (1, 0.33, 0): the conductivity mass is 7.4, and α uses ⟨√m⟩² = 8.5. Summed over the polar modes, α is 5.31, and with a mean phonon of 52 meV the length √(ħ/2mω) is 2.9 Å. The polaron is bound by 300 meV, and its mass is 51. With the band's anisotropy, the coupling is taken to add to the polaron's mass as α = 6.01 would in a round band. By direction and band, the masses run from about 5.0 to 31 or more, so one mass stands for them only roughly. The polaron's binding and mass count as no value, and α is rough, since the length is too short for a model that treats the crystal as a continuum.", "With so narrow a calculated gap, ε∞ and a light band's mass can be far off, and the polarons' values with them.", "The remaining notes are on the crystal's structure and ground state.", "At its size, the gap in r²SCAN+rVV10 is typically 20 to 40% too narrow, by our tests, and can be under half the real one."]}, "run_times": {"this_property": ["r²SCAN+rVV10 finite-difference Γ-point phonons with their ground state (8 atoms, 135 k-points): 74 s on 16 vCPUs (AMD EPYC).", "r²SCAN DFPT permittivity and Born charges with their ground state (8 atoms, 135 k-points, further k-points of its own for the field's response): 33 s on 16 vCPUs (AMD EPYC).", "r²SCAN+rVV10 single point with band energies, 2 runs (8 atoms, 60 k-points): 6 s (bands at 105 k-points) and 12 s (bands at 197 k-points) on 16 vCPUs (AMD EPYC).", "r²SCAN+rVV10 single point with band energies, 3 runs (8 atoms, 60 k-points): from 8 s (bands at 11 k-points) to 11 s (bands at 15 k-points) on 4 vCPUs (AMD EPYC), summing to 29 s.", "Together these used 35 vCPU-minutes."]}}